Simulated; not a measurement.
{"formula": "C6H4CuN6O2", "space_group": "P2_1/m", "property": "magnetic ordering temperature, exchange couplings and magnons", "method": {"name": "r²SCAN+rVV10 fit to collinear orders' energies, with a classical Monte Carlo", "program": "The DFT code and UppASD 6.0.2", "known_error": "Our tests had too few crystals with such spins to give its error."}, "notes": ["The couplings are from the energies of collinear orders, with the relaxed crystal held. 16 runs were made, in cells of up to 76 atoms. The k-meshes have 12 to 24 points.", "This fit gave KCuF₃ five times its measured temperature, so with spins on Cu its temperatures may be far too high.", "The Curie–Weiss temperature is much rougher than an ordering temperature, and can have the wrong sign where couplings compete.", "A coupling's neighbours are the number of such pairs that an atom of its first site has, on average.", "With the same couplings, quantum spins S would have mean-field and Curie–Weiss temperatures (S + 1)/S times as large as these classical ones.", "The remaining notes are on the crystal's structure and ground state.", "Without a U, the gap in r²SCAN+rVV10 of a compound with moments on an open d shell can be several times too narrow.", "r²SCAN+rVV10 can choose the wrong magnetic order, or give one to a crystal that really has none."], "caution": "Some of these results are doubtful; see the notes after them.", "structure": {"cell": {"a": 5.594, "b": 6.753, "c": 11.638, "beta": 97.75}, "sites": [["Cu", "2e", 0.1129, 0.25, 0.2595], ["C", "2e", 0.5936, 0.25, 0.2067], ["C", "2e", 0.6599, 0.25, 0.3345], ["C", "4f", 0.0477, 0.6475, 0.166], ["C", "4f", 0.1791, 0.6474, 0.3618], ["O", "2e", 0.4934, 0.25, 0.3952], ["O", "2e", 0.8848, 0.25, 0.3736], ["N", "2e", 0.365, 0.25, 0.1567], ["N", "2e", 0.3704, 0.25, 0.0427], ["N", "2e", 0.5969, 0.25, 0.0244], ["N", "2e", 0.7415, 0.25, 0.1263], ["N", "4f", 0.1132, 0.547, 0.2635], ["H", "4f", -0.0079, 0.5647, 0.0876], ["H", "4f", 0.2329, 0.5641, 0.4403]], "relaxed_in": "r²SCAN+rVV10", "starting_structure": "a measured one from the Crystallography Open Database"}, "values": {"neel_temperature_K": 5.4, "mean_field_temperature_K": 13, "curie_weiss_temperature_K": -1.7, "model_keeps_the_order": true, "magnon_bandwidth_meV": 9.6, "fastest_magnon_speed_km_per_s": 3.5, "mean_spins_with_what_they_induce_μB": {"Cu": 1.0}, "chief_couplings": [{"pair": "Cu–Cu", "distance_Å": 5.59, "neighbours": 2, "spins": "parallel", "J_meV": 0.72}, {"pair": "Cu–Cu", "distance_Å": 6.75, "neighbours": 2, "spins": "opposed", "J_meV": -0.93}, {"pair": "Cu–Cu", "distance_Å": 6.8, "neighbours": 2, "spins": "half opposed", "J_meV": -0.03}, {"pair": "Cu–Cu", "distance_Å": 6.89, "neighbours": 2, "spins": "half opposed", "J_meV": -0.01}, {"pair": "Cu–Cu", "distance_Å": 7.41, "neighbours": 2, "spins": "half opposed", "J_meV": 0.0}, {"pair": "Cu–Cu", "distance_Å": 8.58, "neighbours": 2, "spins": "half opposed", "J_meV": 0.02}, {"pair": "Cu–Cu", "distance_Å": 8.77, "neighbours": 4, "spins": "opposed", "J_meV": 0.0}]}, "ground_state": {"method": "r²SCAN+rVV10", "program": "dft", "energy_above_hull_meV_per_atom": 302, "magnetic_order": "antiferromagnetic"}, "notes_on_the_results": {"notes": ["They are fitted to E = −Σ J e·e over pairs of unit vectors, so a positive J favours parallel spins. There are 7 couplings, out to 8.8 Å, which take in those of longer bonds. The fit misses the energies by 0.00 meV per spin, where those energies span 3.3 meV per spin.", "All of one atom's couplings add up to: Cu +3.29 meV. In such a sum each counts as positive where it favours this order. In the model, parallel spins lie 1.9 meV per spin above this order, with the structure held.", "In the model this order is stable against every small turn, so no spiral, canting or other order lies lower.", "In one direction its order has next to no stiffness, since its layers or chains are hardly coupled or since couplings cancel, and a lone layer or chain of such spins never quite orders. So the Monte Carlo's figure is only an estimate: the temperature at which the order spreads across the finite sample that was simulated, or across one of its layers. Whether and where the real crystal orders would depend on its anisotropy and on quantum fluctuations, which are left out.", "The magnons are from linear spin-wave theory without anisotropy. The long waves' speed in the slowest direction couldn't be settled."]}, "run_times": {"this_property": ["r²SCAN+rVV10 single point, 16 runs (spin-polarised): from 15 s (38 atoms, 24 k-points) to 39 s (76 atoms, 16 k-points) on 16 vCPUs (AMD EPYC), summing to 6.0 min.", "UppASD, classical Heisenberg Monte Carlo temperature scan with the model's ground state and spin waves (4 spins and 32 couplings per cell, supercells of some thousands of spins): 27 s on 16 vCPUs (AMD EPYC).", "Together these used 1.7 vCPU-hours."]}}